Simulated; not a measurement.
{"formula": "Zr5MnFe4", "space_group": "P4/mmm", "property": "plasma frequency and Fermi velocity", "method": {"name": "r²SCAN", "program": "The DFT code and BoltzTraP2 26.3.1", "known_error": "In our tests on 28 metals, its plasma frequencies missed the measured ones by 13% in the median and were mostly too high, most of all in the magnets Fe and FeSn, at 1.7 and 2.6 times the measured."}, "notes": ["BoltzTraP2 interpolated the bands from 1955 irreducible k-points. The sums over the Fermi surface are at 300 K, without spin–orbit coupling, averaged over magnetic domains. The plasma frequency is Drude's, unscreened. All electrons are taken to have one mean free path λ, which isn't calculated. Correlations that make electrons heavier are left out.", "These are the figures of the magnetic order that is given, and can change much with that order.", "The remaining notes are on the crystal's structure and ground state.", "r²SCAN puts the magnetic metals Cr, Fe and Co too low in energy beside many of their compounds, so one that has been made can seem unstable, most of all where that element is among its competing phases.", "r²SCAN can give a metal moments that are too large, or that the real one lacks, and can choose the wrong order."], "caution": "The crystal's structure or ground state is in some doubt; see the notes after the results.", "structure": {"cell": {"a": 3.196, "c": 16.423}, "sites": [["Zr", "1a", 0, 0, 0], ["Zr", "2g", 0, 0, 0.1938], ["Zr", "2g", 0, 0, 0.387], ["Mn", "1d", 0.5, 0.5, 0.5], ["Fe", "2h", 0.5, 0.5, 0.098], ["Fe", "2h", 0.5, 0.5, 0.2946]], "relaxed_in": "r²SCAN", "starting_structure": "a guess, made by putting other elements into a known structure and scaling its cell"}, "values": {"plasma_frequency_eV": 2.79, "rms_fermi_velocity_1e5_m_per_s": 2.85, "resistivity_times_mean_free_path_1e-16_ohm_m2": 19.6, "lowest_plasma_frequency_eV": 2.17, "highest_plasma_frequency_eV": 3.05, "resistivity_times_mean_free_path_along_best_axis_1e-16_ohm_m2": 16.3, "resistivity_times_mean_free_path_along_worst_axis_1e-16_ohm_m2": 32.8}, "ground_state": {"method": "r²SCAN", "program": "dft", "energy_above_hull_meV_per_atom": 121, "magnetic_order": "antiferromagnetic", "kind_of_order_is_decided_in_this_method": false}, "notes_on_the_results": {"notes": ["The plasma frequency is 3.05 eV in the ab plane and 2.17 along c, with a root mean square of 2.79. On their own k-mesh, these sums have 0.61 states per eV and atom at the Fermi level.", "The resistivity times λ is 16.3 × 10⁻¹⁶ Ω m² in the ab plane and 32.8 along c, with a harmonic mean of 19.6.", "The remaining notes are on the crystal's structure and ground state.", "The magnetic order is undecided, since the lowest states are too close to rank with confidence.", "In its magnetic order, a distortion strains the crystal by up to 1.3%, which is averaged out in the structure that is given."]}, "run_times": {"this_property": ["r²SCAN single point with band energies, 21 runs (20 atoms, 256 k-points, spin-polarised): from 79 s (bands at 51 k-points) to 2.4 min (bands at 280 k-points) on 16 vCPUs (AMD EPYC), summing to 37 min.", "BoltzTraP2, band interpolation and Boltzmann transport, 5 runs (20 atoms, 38 bands): from 4 s (51 irreducible k-points) to 28 s (1,955 irreducible k-points) on 4 vCPUs (AMD EPYC), summing to 51 s.", "Together these used 10 vCPU-hours."]}}